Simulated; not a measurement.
{"formula": "U2SiO8·2H2O", "space_group": "Fddd", "property": "large polarons", "method": {"name": "r²SCAN, by Fröhlich's model and Feynman's solution of it, from the band masses, the Born charges and the vibrations at Γ", "program": "dft", "known_error": "In our tests on six simple semiconductors and halides, the electrons' coupling lay within 20% of the value that follows from measurements in five (listed by Devreese, arXiv:cond-mat/0004497) and was half of it in CuCl (whose measured phonon we took from memory), and holes, edges of d or f bands and compounds of Pb, Bi or Po weren't tested."}, "notes": ["Spin–orbit coupling is left out. Where an edge is made of the levels of U, other than s levels, it can change that carrier's mass severalfold, and the other values change with the mass.", "Masses are in electron masses, at the polar phonons' energy from each band edge, and α is the Fröhlich coupling. The model leaves out short-range forces, which can trap a carrier whatever its α.", "The remaining notes are on the crystal's structure and ground state.", "Where empty 5f levels set the gap, that in r²SCAN can be far narrower than a hybrid functional's, and we haven't tested it against measurement.", "With spin–orbit coupling a gap in r²SCAN is usually too narrow, so it needn't be nearer the real one than the gap without."], "caution": "Some of these results are doubtful; see the notes after them.", "values": {"electron_frohlich_coupling": 12.5, "electron_polaron_binding_meV": null, "electron_polaron_mass_m_e": null, "hole_frohlich_coupling": 5.1, "hole_polaron_binding_meV": 337, "hole_polaron_mass_m_e": 10, "mean_longitudinal_polar_phonon_meV": 61}, "structure": {"origin_choice": 2, "cell": {"a": 8.092, "b": 11.398, "c": 18.774}, "sites": [["U", "16g", 0.125, 0.125, 0.2938], ["H", "32h", 0.0365, 0.0935, 0.4505], ["Si", "8a", 0.125, 0.125, 0.125], ["O", "16g", 0.125, 0.125, 0.4212], ["O", "32h", 0.023, 0.0443, 0.0682], ["O", "32h", 0.0629, 0.2915, 0.5447]], "relaxed_in": "r²SCAN", "starting_structure": "a measured one from the Crystallography Open Database"}, "ground_state": {"method": "r²SCAN", "program": "dft", "energy_above_hull_meV_per_atom": 4, "magnetic_order": "none"}, "notes_on_the_results": {"notes": ["ε∞ is 3.11 and ε₀ is 11.2, and 1/ε∞ − 1/ε₀, as a mean over directions, is 0.227. The longitudinal polar modes that screen most lie between 26 and 122 meV. One mean stands for them only roughly.", "Electrons, at Γ: the conductivity mass is 22, and α uses ⟨√m⟩² = 12, over 2 bands. Summed over the polar modes, α is 12.52, and with a mean phonon of 61 meV the length √(ħ/2mω) is 2.3 Å. The polaron is bound by 1190 meV, and its mass is 7900. The bands' mixing, which is left out, would make the polaron heavier. By direction and band, the masses run from about 4.6 to 31 or more, so one mass stands for them only roughly. The polaron's binding and mass count as no value, since so strongly coupled a carrier may well trap itself and hop, which a large polaron's model doesn't describe. Many carriers would lie further from the edge than the band was followed, so the conductivity mass and the polaron's mass are rough.", "Holes, at Γ: the conductivity mass is 2.5, and α uses ⟨√m⟩² = 2.0. Summed over the polar modes, α is 5.10, and with a mean phonon of 61 meV the length √(ħ/2mω) is 5.5 Å. The polaron is bound by 337 meV, and its mass is 10. So heavy a carrier, with so short a length, may really be a small polaron, which this model doesn't describe.", "Each band within 0.12 eV of an edge is calculated out to 0.4 Å⁻¹ from it, and interpolated smoothly between the calculated directions. The conductivity mass is from the carriers' mean squared speed in those bands, by Boltzmann's weights. Their kT is set to two fifths of the phonons' energy, so that a parabolic band's current would be carried at that energy.", "For the coupling and the range of masses, a band is taken as a parabola in each direction, which understates α and the polaron's mass where it flattens further out. Where it doesn't reach the phonons' energy, the parabola is fitted where it comes nearest to that, and is rough. In the coupling, a split-off band counts by its Boltzmann factor at 300 K, or is left out if it's over 0.04 eV away and flat in some direction. A polaron's mass is the conductivity mass times the factor that Feynman's whole solution gives for the ellipsoid that best fits its band."]}, "run_times": {"this_property": ["r²SCAN DFPT Γ-point phonons, permittivity and Born charges with their ground state (34 atoms, 45 k-points, 96-point k-mesh for the field's response in a reduced basis): 51 min on 16 vCPUs (Intel Xeon).", "r²SCAN single point with band energies (34 atoms, 32 k-points, bands at 56 k-points): 21 s on 16 vCPUs (Intel Xeon).", "Together these used 14 vCPU-hours."]}}